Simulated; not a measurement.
{"material": "AuZn on Si(111)", "family": "metallic compounds on silicon and germanium", "design": {"semiconductor": "Si", "face": "(111)", "contact": "AuZn"}, "name": "AuZn on Si(111)", "semiconductor": "Si", "semiconductor_face": "(111)", "contact": "AuZn", "contact_structure": "relaxed from COD 1510322", "contact_space_group": "Pm-3m", "spin": "none, so any magnetic order is left out", "terminating_element": null, "segregated_element": null, "method": "Periodic cells of alternating semiconductor and contact, each with two interfaces and its own orientation of the contact, which takes the strain. The learned potential PET-MAD chose each cell's endings and arrangement. Our DFT code then relaxed all but the semiconductor's middle in r²SCAN (PAW, 480 eV). A barrier joins r²SCAN's Fermi level to the bulk's HSE06 band edges through the electrostatic potential in that middle, with spin–orbit coupling in the valence edge. It and the interface energy are means of the cell's two interfaces. The interface energy is against the bulk semiconductor and the strained contact, whose strain energy is the learned potential's, at the chemical potentials given, which are in the middle of any range that is left free, and against the pure element for any added atoms. That with no reservoir has each cell at the potentials that favour it least, of those that the two crystals allow. A relaxation has settled once its forces are under 0.12 eV/Å and the next step promises under 0.03 eV, or once they are under 0.35 eV/Å and two steps have gained under 0.03 eV.", "check_against_measurements": {"summary": "This method failed its comparison with measurements on such contacts. Against published barriers of 12 compound contacts on Si and Ge, half of them sputtered nitrides and most with one reading, it was 0.30 eV off (root mean square). The difference between two contacts was 0.36 eV off, which is worse than the 0.26 eV of predicting none, and had the right sign in only 7 of 18 pairs that differ by 0.2 eV or more. Three of the nitrides, including the worst miss, had an amorphous layer at the interface, which the calculation lacks, but it fails without them too. SiGe and interface energies are unchecked. So these values are this method's, and aren't known to be a real contact's.", "properties": {}}, "notes": ["every interface is clean and at 0 K; the search lets the outer 3 to 4 Å of each crystal mix, which for a reactive metal can take up most or all of the contact, as that may be only 11 Å thick", "the search is short and can miss the lowest arrangement, and the barriers have no image lowering or band bending", "the k-mesh is shifted to leave out the zone's centre, so states at a band's very edge aren't sampled; a negative barrier means that the Fermi level lies in the band, and its size is rough", "VASP supplied the band edges' small steps from the k-mesh to the true extrema, and the spin–orbit shift"], "electron_barrier_eV": 0.78, "hole_barrier_eV": 0.33, "hse06_band_gap_eV": 1.12, "interface_energy_J_per_m2": 0.61, "interface_energy_with_no_reservoir_J_per_m2": 0.75, "values_are": "means over the cells", "cells_without_a_result": 0, "barrier_standard_error_eV": 0.1, "barrier_standard_error_is": "from the 0.14 eV by which such a contact's cells usually scatter", "chemical_potentials_against_the_elements_eV": {"Si": 0.0, "Au": -0.22, "Zn": -0.22}, "cells": [{"contact_face": "(100)", "contact_strains_percent": [5.8, 1.8], "area_angstrom2": 64.1, "formula": "Au30Si80Zn24", "electron_barrier_eV": 0.7, "hole_barrier_eV": 0.42, "interface_energy_J_per_m2": 0.57, "k_mesh": [4, 4, 1], "largest_force_eV_per_angstrom": 0.036, "relaxation_settled": true, "thickest_mixed_layer_angstrom": 0.0, "contact_atoms": 54, "contact_atoms_over_3.6_angstrom_from_the_semiconductors": 42, "structure_from_the_learned_potential": {"lattice_angstrom": [[0.0, 6.662, 0.0], [-9.616, -3.331, 0.0], [4.456, 2.116, 39.093]], "species": ["Au", "Au", "Au", "Au", "Au", "Au", "Zn", "Zn", "Zn", "Zn", "Zn", "Zn", "Au", "Au", "Au", "Au", "Au", "Au", "Si", "Si", "Si", "Si", "Si", "Si", "Si", "Si", "Si", "Si", "Si", "Si", "Si", "Si", "Si", "Si", "Si", "Si", "Si", "Si", "Si", "Si", "Si", "Si", "Si", "Si", "Si", "Si", "Si", "Si", "Si", "Si", "Si", "Si", "Si", "Si", "Si", "Si", "Si", "Si", "Si", "Si", "Si", "Si", "Si", "Si", "Si", "Si", "Si", "Si", "Si", "Si", "Si", "Si", "Si", "Si", "Si", "Si", "Si", "Si", "Si", "Si", "Si", "Si", "Si", "Si", "Si", "Si", "Si", "Si", "Si", "Si", "Si", "Si", "Si", "Si", "Si", "Si", "Si", "Si", "Au", "Au", "Au", "Au", "Au", "Au", "Zn", "Zn", "Zn", "Zn", "Zn", "Zn", "Au", "Au", "Au", "Au", "Au", "Au", "Zn", "Zn", "Zn", "Zn", "Zn", "Zn", "Au", "Au", "Au", "Au", "Au", "Au", "Zn", "Zn", "Zn", "Zn", "Zn", "Zn"], "cartesian_positions_angstrom": [[-4.159, 2.25, -16.65], [-7.328, 2.261, -16.648], [-0.933, 2.277, -16.616], [-0.935, 5.599, -16.597], [-7.368, -1.046, -16.591], [-4.116, -1.037, -16.573], [-5.736, 3.906, -15.163], [-8.936, -2.78, -15.14], [-2.561, 3.875, -15.135], [-5.753, 0.624, -15.114], [-8.937, 0.65, -15.107], [-2.535, 0.655, -15.102], [-7.394, 2.277, -13.781], [-4.101, 2.264, -13.783], [-0.688, 2.243, -13.762], [-1.191, 5.56, -13.752], [-7.213, -1.116, -13.672], [-4.28, -1.092, -13.659], [-5.758, -1.153, -11.513], [-1.88, 5.539, -11.434], [-0.022, 2.211, -11.435], [-7.665, 2.237, -11.399], [-3.851, 2.236, -11.398], [-3.833, -0.004, -10.671], [-7.683, -0.004, -10.673], [-9.596, 3.337, -10.602], [-1.922, 3.335, -10.599], [-5.758, 3.336, -10.58], [-3.844, -0.003, -8.28], [-7.684, -0.002, -8.282], [-9.608, 3.337, -8.242], [-1.919, 3.337, -8.24], [-5.764, 3.344, -8.229], [-5.764, 1.11, -7.473], [-1.924, 1.111, -7.466], [-9.603, 1.111, -7.466], [-7.689, -2.21, -7.456], [-3.839, 4.451, -7.455], [-7.693, -2.221, -5.104], [-3.846, 4.442, -5.104], [-5.77, 1.11, -5.104], [0.0, 4.442, -5.104], [-1.923, 1.11, -5.104], [-5.77, -1.11, -4.318], [-1.923, 5.552, -4.318], [-3.846, 2.221, -4.318], [-7.693, 2.221, -4.318], [0.0, 2.221, -4.318], [-5.77, -1.11, -1.963], [-1.923, 5.552, -1.963], [-3.846, 2.221, -1.963], [-7.693, 2.221, -1.963], [0.0, 2.221, -1.963], [-3.846, 0.0, -1.178], [0.0, 6.662, -1.178], [-1.923, 3.331, -1.178], [-5.77, 3.331, -1.178], [-7.693, 0.0, -1.178], [-3.846, 0.0, 1.178], [0.0, 6.662, 1.178], [-1.923, 3.331, 1.178], [-5.77, 3.331, 1.178], [-7.693, 0.0, 1.178], [-1.923, 1.11, 1.963], [-7.693, -2.221, 1.963], [0.0, 4.442, 1.963], [-3.846, 4.442, 1.963], [-5.77, 1.11, 1.963], [-1.923, 1.11, 4.318], [-7.693, -2.221, 4.318], [0.0, 4.442, 4.318], [-3.846, 4.442, 4.318], [-5.77, 1.11, 4.318], [0.0, 2.221, 5.104], [-5.77, -1.11, 5.104], [-7.693, 2.221, 5.104], [-1.923, 5.552, 5.104], [-3.846, 2.221, 5.104], [-0.009, 2.213, 7.455], [-5.776, -1.119, 7.455], [-1.924, 5.552, 7.466], [-3.86, 2.221, 7.466], [-7.7, 2.222, 7.473], [-7.7, -0.012, 8.229], [-3.856, -0.006, 8.24], [-1.928, 3.326, 8.241], [-9.62, 3.335, 8.279], [-5.78, 3.334, 8.281], [-7.702, -0.008, 10.58], [-3.865, -0.01, 10.599], [-1.922, 3.322, 10.6], [-0.013, 6.661, 10.669], [-5.776, 3.33, 10.672], [-9.608, 1.09, 11.398], [-5.794, 1.089, 11.397], [-1.966, 1.116, 11.43], [-3.822, 4.447, 11.434], [-7.704, -2.184, 11.508], [-6.232, 4.422, 13.666], [-9.162, -2.243, 13.663], [-3.142, 4.411, 13.755], [-2.643, 1.086, 13.752], [-9.35, 1.054, 13.78], [-6.052, 1.05, 13.78], [-4.505, 2.677, 15.107], [-1.287, 6.006, 15.104], [-7.695, 2.698, 15.114], [-4.507, -0.555, 15.132], [-1.271, 2.777, 15.132], [-7.699, -0.577, 15.153], [-6.076, 4.372, 16.584], [-9.322, -2.296, 16.57], [-2.892, 4.381, 16.607], [-2.894, 1.056, 16.596], [-9.284, 1.068, 16.646], [-6.111, 1.063, 16.647], [-4.499, -0.619, 18.081], [-7.698, -0.644, 18.078], [-1.281, 2.715, 18.076], [-4.493, 2.73, 18.087], [-7.694, 2.754, 18.09], [-1.29, 6.058, 18.08], [-6.102, 1.052, 19.548], [-9.301, 1.053, 19.544], [-2.881, 4.387, 19.54], [-6.092, 4.387, 19.566], [-9.3, -2.278, 19.542], [-2.895, 1.049, 19.521], [-4.486, -0.604, 21.008], [-7.692, -0.614, 21.006], [-1.291, 2.687, 20.996], [-4.491, 2.718, 21.001], [-7.706, 2.728, 21.014], [-1.284, 6.089, 21.012]]}, "structure_relaxed_in_r2scan": {"lattice_angstrom": [[0.0, 6.662, 0.0], [-9.616, -3.331, 0.0], [4.469, 2.08, 38.978]], "species": ["Au", "Au", "Au", "Au", "Au", "Au", "Zn", "Zn", "Zn", "Zn", "Zn", "Zn", "Au", "Au", "Au", "Au", "Au", "Au", "Si", "Si", "Si", "Si", "Si", "Si", "Si", "Si", "Si", "Si", "Si", "Si", "Si", "Si", "Si", "Si", "Si", "Si", "Si", "Si", "Si", "Si", "Si", "Si", "Si", "Si", "Si", "Si", "Si", "Si", "Si", "Si", "Si", "Si", "Si", "Si", "Si", "Si", "Si", "Si", "Si", "Si", "Si", "Si", "Si", "Si", "Si", "Si", "Si", "Si", "Si", "Si", "Si", "Si", "Si", "Si", "Si", "Si", "Si", "Si", "Si", "Si", "Si", "Si", "Si", "Si", "Si", "Si", "Si", "Si", "Si", "Si", "Si", "Si", "Si", "Si", "Si", "Si", "Si", "Si", "Au", "Au", "Au", "Au", "Au", "Au", "Zn", "Zn", "Zn", "Zn", "Zn", "Zn", "Au", "Au", "Au", "Au", "Au", "Au", "Zn", "Zn", "Zn", "Zn", "Zn", "Zn", "Au", "Au", "Au", "Au", "Au", "Au", "Zn", "Zn", "Zn", "Zn", "Zn", "Zn"], "cartesian_positions_angstrom": [[-4.171, 2.247, -16.62], [-7.319, 2.268, -16.618], [-0.923, 2.302, -16.584], [-0.958, 5.61, -16.542], [-7.39, -1.014, -16.534], [-4.099, -1.001, -16.502], [-5.731, 3.936, -15.194], [-8.946, -2.779, -15.133], [-2.562, 3.868, -15.145], [-5.764, 0.612, -15.091], [-8.943, 0.679, -15.101], [-2.522, 0.685, -15.073], [-7.374, 2.294, -13.762], [-4.123, 2.278, -13.765], [-0.684, 2.257, -13.731], [-1.209, 5.555, -13.701], [-7.228, -1.155, -13.623], [-4.286, -1.109, -13.61], [-5.762, -1.161, -11.478], [-1.884, 5.537, -11.386], [-0.023, 2.211, -11.402], [-7.661, 2.231, -11.382], [-3.852, 2.228, -11.382], [-3.839, -0.008, -10.663], [-7.686, -0.006, -10.667], [-9.592, 3.329, -10.603], [-1.929, 3.325, -10.595], [-5.758, 3.324, -10.579], [-3.848, -0.003, -8.273], [-7.687, -0.003, -8.275], [-9.606, 3.337, -8.24], [-1.927, 3.334, -8.235], [-5.766, 3.34, -8.225], [-5.767, 1.107, -7.475], [-1.925, 1.107, -7.472], [-9.608, 1.108, -7.473], [-7.689, -2.214, -7.46], [-3.844, 4.448, -7.459], [-7.693, -2.221, -5.104], [-3.846, 4.442, -5.104], [-5.77, 1.11, -5.104], [0.0, 4.442, -5.104], [-1.923, 1.11, -5.104], [-5.77, -1.11, -4.318], [-1.923, 5.552, -4.318], [-3.846, 2.221, -4.318], [-7.693, 2.221, -4.318], [0.0, 2.221, -4.318], [-5.77, -1.11, -1.963], [-1.923, 5.552, -1.963], [-3.846, 2.221, -1.963], [-7.693, 2.221, -1.963], [0.0, 2.221, -1.963], [-3.846, 0.0, -1.178], [0.0, 6.662, -1.178], [-1.923, 3.331, -1.178], [-5.77, 3.331, -1.178], [-7.693, 0.0, -1.178], [-3.846, 0.0, 1.178], [0.0, 6.662, 1.178], [-1.923, 3.331, 1.178], [-5.77, 3.331, 1.178], [-7.693, 0.0, 1.178], [-1.923, 1.11, 1.963], [-7.693, -2.221, 1.963], [0.0, 4.442, 1.963], [-3.846, 4.442, 1.963], [-5.77, 1.11, 1.963], [-1.923, 1.11, 4.318], [-7.693, -2.221, 4.318], [0.0, 4.442, 4.318], [-3.846, 4.442, 4.318], [-5.77, 1.11, 4.318], [0.0, 2.221, 5.104], [-5.77, -1.11, 5.104], [-7.693, 2.221, 5.104], [-1.923, 5.552, 5.104], [-3.846, 2.221, 5.104], [-0.003, 2.214, 7.462], [-5.775, -1.117, 7.462], [-1.922, 5.556, 7.474], [-3.855, 2.224, 7.476], [-7.695, 2.225, 7.477], [-7.697, -0.008, 8.232], [-3.857, -0.005, 8.244], [-1.92, 3.328, 8.241], [-9.614, 3.334, 8.279], [-5.776, 3.335, 8.282], [-7.703, 0.003, 10.588], [-3.871, -0.001, 10.608], [-1.917, 3.332, 10.604], [-0.007, 6.666, 10.671], [-5.776, 3.334, 10.676], [-9.609, 1.099, 11.396], [-5.8, 1.097, 11.394], [-1.963, 1.12, 11.397], [-3.822, 4.449, 11.413], [-7.7, -2.174, 11.49], [-6.221, 4.473, 13.638], [-9.155, -2.216, 13.632], [-3.15, 4.414, 13.743], [-2.624, 1.098, 13.718], [-9.328, 1.046, 13.781], [-6.07, 1.045, 13.778], [-4.496, 2.655, 15.12], [-1.299, 5.981, 15.095], [-7.693, 2.714, 15.114], [-4.511, -0.554, 15.154], [-1.278, 2.791, 15.162], [-7.704, -0.6, 15.212], [-6.061, 4.34, 16.556], [-9.344, -2.316, 16.525], [-2.906, 4.37, 16.603], [-2.875, 1.047, 16.565], [-9.279, 1.074, 16.642], [-6.124, 1.074, 16.641], [-4.502, -0.621, 18.035], [-7.702, -0.671, 18.044], [-1.283, 2.698, 18.066], [-4.49, 2.709, 18.079], [-7.699, 2.76, 18.072], [-1.282, 6.054, 18.049], [-6.11, 1.024, 19.513], [-9.3, 1.043, 19.504], [-2.867, 4.405, 19.494], [-6.072, 4.398, 19.519], [-9.298, -2.284, 19.505], [-2.911, 1.011, 19.491], [-4.487, -0.629, 20.974], [-7.689, -0.632, 20.958], [-1.29, 2.655, 20.935], [-4.481, 2.714, 20.93], [-7.707, 2.717, 20.946], [-1.27, 6.092, 20.969]]}}, {"contact_face": "(111)", "contact_strains_percent": [-0.2, -0.2], "area_angstrom2": 51.3, "formula": "Au24Si64Zn21", "electron_barrier_eV": 0.86, "hole_barrier_eV": 0.25, "interface_energy_J_per_m2": 0.66, "k_mesh": [4, 4, 1], "largest_force_eV_per_angstrom": 0.057, "relaxation_settled": true, "thickest_mixed_layer_angstrom": 0.0, "contact_atoms": 45, "contact_atoms_over_3.6_angstrom_from_the_semiconductors": 31, "structure_from_the_learned_potential": {"lattice_angstrom": [[7.693, 0.0, 0.0], [-3.846, 6.662, 0.0], [0.543, 1.192, 39.938]], "species": ["Zn", "Zn", "Zn", "Au", "Au", "Zn", "Zn", "Zn", "Au", "Au", "Au", "Au", "Si", "Si", "Si", "Si", "Si", "Si", "Si", "Si", "Si", "Si", "Si", "Si", "Si", "Si", "Si", "Si", "Si", "Si", "Si", "Si", "Si", "Si", "Si", "Si", "Si", "Si", "Si", "Si", "Si", "Si", "Si", "Si", "Si", "Si", "Si", "Si", "Si", "Si", "Si", "Si", "Si", "Si", "Si", "Si", "Si", "Si", "Si", "Si", "Si", "Si", "Si", "Si", "Si", "Si", "Si", "Si", "Si", "Si", "Si", "Si", "Si", "Si", "Si", "Si", "Au", "Au", "Au", "Au", "Zn", "Zn", "Zn", "Au", "Au", "Zn", "Zn", "Zn", "Au", "Au", "Au", "Zn", "Zn", "Zn", "Au", "Au", "Au", "Zn", "Zn", "Zn", "Au", "Au", "Au", "Zn", "Zn", "Zn", "Au", "Au", "Au"], "cartesian_positions_angstrom": [[5.053, 0.153, -16.341], [1.577, 2.198, -16.225], [5.048, 4.193, -16.238], [3.868, 6.642, -15.616], [0.037, 4.42, -15.553], [6.318, 2.197, -14.522], [2.667, 4.329, -14.511], [2.65, 0.094, -14.519], [3.874, 2.209, -13.765], [1.468, 6.394, -13.75], [0.997, 2.196, -13.698], [-2.391, 4.705, -13.705], [-1.957, 5.513, -11.451], [0.076, 2.213, -11.448], [1.909, 5.627, -11.472], [3.858, 2.232, -11.348], [-0.039, 6.646, -10.632], [-1.864, 3.308, -10.628], [1.938, 3.401, -10.633], [3.852, 6.666, -10.62], [-0.02, 6.663, -8.257], [5.792, 3.314, -8.254], [3.851, 6.665, -8.254], [1.94, 3.361, -8.257], [5.765, 1.097, -7.465], [3.872, 4.443, -7.464], [0.006, 4.446, -7.462], [1.919, 1.132, -7.467], [1.923, 1.11, -5.104], [0.0, 4.442, -5.104], [5.77, 1.11, -5.104], [3.846, 4.442, -5.104], [3.846, 2.221, -4.318], [1.923, 5.552, -4.318], [0.0, 2.221, -4.318], [-1.923, 5.552, -4.318], [3.846, 2.221, -1.963], [1.923, 5.552, -1.963], [0.0, 2.221, -1.963], [-1.923, 5.552, -1.963], [-1.923, 3.331, -1.178], [-3.846, 6.662, -1.178], [1.923, 3.331, -1.178], [0.0, 6.662, -1.178], [-1.923, 3.331, 1.178], [-3.846, 6.662, 1.178], [1.923, 3.331, 1.178], [0.0, 6.662, 1.178], [0.0, 4.442, 1.963], [1.923, 1.11, 1.963], [3.846, 4.442, 1.963], [5.77, 1.11, 1.963], [0.0, 4.442, 4.318], [1.923, 1.11, 4.318], [3.846, 4.442, 4.318], [5.77, 1.11, 4.318], [1.923, 5.552, 5.104], [3.846, 2.221, 5.104], [-1.923, 5.552, 5.104], [0.0, 2.221, 5.104], [1.896, 5.549, 7.461], [-1.929, 5.548, 7.458], [0.002, 2.199, 7.464], [3.85, 2.235, 7.461], [3.829, 6.632, 8.254], [1.917, 3.328, 8.251], [-1.905, 3.331, 8.254], [3.824, 0.018, 8.251], [1.915, 3.325, 10.614], [3.833, 6.59, 10.627], [-1.883, 3.35, 10.625], [3.791, 0.024, 10.623], [5.762, 1.103, 11.335], [1.846, 1.116, 11.438], [3.856, 4.364, 11.461], [0.034, 4.482, 11.442], [0.456, 5.304, 13.694], [0.916, 1.125, 13.688], [4.284, 3.598, 13.744], [5.736, 1.126, 13.75], [-0.733, 3.245, 14.493], [3.289, 1.145, 14.508], [3.098, 5.672, 14.511], [-1.975, 5.574, 15.542], [1.887, 3.362, 15.6], [0.33, 1.145, 16.212], [0.712, 5.816, 16.224], [4.542, 3.193, 16.336], [3.173, 5.548, 17.244], [3.08, 1.137, 17.23], [-0.645, 3.432, 17.213], [1.901, 3.373, 18.288], [-1.993, 5.556, 18.25], [5.69, 1.198, 17.97], [0.558, 1.144, 18.911], [4.443, 3.362, 19.159], [0.593, 5.624, 18.937], [3.15, 5.601, 19.968], [3.088, 1.136, 19.966], [-0.636, 3.401, 19.951], [1.89, 3.388, 21.013], [-1.984, 5.57, 20.992], [5.7, 1.174, 20.774], [0.551, 1.158, 21.636], [4.45, 3.346, 21.962], [0.599, 5.639, 21.679], [3.12, 5.651, 22.695], [3.101, 1.104, 22.701], [-0.632, 3.388, 22.692]]}, "structure_relaxed_in_r2scan": {"lattice_angstrom": [[7.693, 0.0, 0.0], [-3.846, 6.662, 0.0], [0.621, 1.128, 39.905]], "species": ["Zn", "Zn", "Zn", "Au", "Au", "Zn", "Zn", "Zn", "Au", "Au", "Au", "Au", "Si", "Si", "Si", "Si", "Si", "Si", "Si", "Si", "Si", "Si", "Si", "Si", "Si", "Si", "Si", "Si", "Si", "Si", "Si", "Si", "Si", "Si", "Si", "Si", "Si", "Si", "Si", "Si", "Si", "Si", "Si", "Si", "Si", "Si", "Si", "Si", "Si", "Si", "Si", "Si", "Si", "Si", "Si", "Si", "Si", "Si", "Si", "Si", "Si", "Si", "Si", "Si", "Si", "Si", "Si", "Si", "Si", "Si", "Si", "Si", "Si", "Si", "Si", "Si", "Au", "Au", "Au", "Au", "Zn", "Zn", "Zn", "Au", "Au", "Zn", "Zn", "Zn", "Au", "Au", "Au", "Zn", "Zn", "Zn", "Au", "Au", "Au", "Zn", "Zn", "Zn", "Au", "Au", "Au", "Zn", "Zn", "Zn", "Au", "Au", "Au"], "cartesian_positions_angstrom": [[5.072, 0.161, -16.336], [1.596, 2.237, -16.157], [5.024, 4.226, -16.184], [3.865, 6.631, -15.577], [0.033, 4.441, -15.508], [6.357, 2.174, -14.411], [2.644, 4.392, -14.344], [2.621, 0.1, -14.44], [3.88, 2.249, -13.798], [1.42, 6.462, -13.705], [1.041, 2.198, -13.65], [-2.358, 4.671, -13.657], [-1.936, 5.511, -11.428], [0.052, 2.196, -11.436], [1.937, 5.587, -11.473], [3.858, 2.199, -11.339], [-0.011, 6.616, -10.632], [-1.875, 3.301, -10.629], [1.928, 3.371, -10.644], [3.86, 6.652, -10.631], [-0.016, 6.652, -8.256], [5.792, 3.297, -8.256], [3.855, 6.656, -8.264], [1.945, 3.351, -8.263], [5.768, 1.084, -7.467], [3.874, 4.438, -7.469], [0.006, 4.434, -7.466], [1.92, 1.123, -7.473], [1.923, 1.11, -5.104], [0.0, 4.442, -5.104], [5.77, 1.11, -5.104], [3.846, 4.442, -5.104], [3.846, 2.221, -4.318], [1.923, 5.552, -4.318], [0.0, 2.221, -4.318], [-1.923, 5.552, -4.318], [3.846, 2.221, -1.963], [1.923, 5.552, -1.963], [0.0, 2.221, -1.963], [-1.923, 5.552, -1.963], [-1.923, 3.331, -1.178], [-3.846, 6.662, -1.178], [1.923, 3.331, -1.178], [0.0, 6.662, -1.178], [-1.923, 3.331, 1.178], [-3.846, 6.662, 1.178], [1.923, 3.331, 1.178], [0.0, 6.662, 1.178], [0.0, 4.442, 1.963], [1.923, 1.11, 1.963], [3.846, 4.442, 1.963], [5.77, 1.11, 1.963], [0.0, 4.442, 4.318], [1.923, 1.11, 4.318], [3.846, 4.442, 4.318], [5.77, 1.11, 4.318], [1.923, 5.552, 5.104], [3.846, 2.221, 5.104], [-1.923, 5.552, 5.104], [0.0, 2.221, 5.104], [1.895, 5.557, 7.469], [-1.928, 5.561, 7.465], [0.004, 2.209, 7.471], [3.848, 2.248, 7.466], [3.825, 6.644, 8.261], [1.914, 3.339, 8.264], [-1.907, 3.342, 8.254], [3.824, 0.036, 8.255], [1.906, 3.343, 10.632], [3.84, 6.619, 10.641], [-1.914, 3.377, 10.628], [3.793, 0.031, 10.629], [5.757, 1.131, 11.337], [1.866, 1.138, 11.438], [3.831, 4.404, 11.47], [0.008, 4.483, 11.43], [0.42, 5.336, 13.657], [0.872, 1.137, 13.651], [4.332, 3.546, 13.711], [5.723, 1.095, 13.795], [-0.718, 3.246, 14.429], [3.246, 1.176, 14.415], [3.103, 5.612, 14.356], [-1.993, 5.579, 15.512], [1.868, 3.388, 15.582], [0.277, 1.128, 16.155], [0.699, 5.804, 16.185], [4.491, 3.213, 16.347], [3.163, 5.504, 17.215], [3.03, 1.116, 17.162], [-0.659, 3.446, 17.123], [1.914, 3.354, 18.308], [-2.012, 5.544, 18.237], [5.637, 1.202, 17.822], [0.481, 1.13, 18.829], [4.464, 3.358, 19.219], [0.584, 5.643, 18.908], [3.157, 5.594, 19.96], [3.042, 1.125, 19.959], [-0.574, 3.393, 19.945], [1.991, 3.386, 21.077], [-1.958, 5.534, 21.003], [5.695, 1.166, 20.7], [0.558, 1.159, 21.6], [4.533, 3.312, 22.098], [0.643, 5.628, 21.672], [3.164, 5.665, 22.703], [3.147, 1.056, 22.774], [-0.546, 3.387, 22.748]]}}], "notes_on_the_results": {"notes": ["the search could add or remove atoms at the chemical potentials given, as if from a reservoir, and the interface energy includes what that gained; had the two crystals been their only source, with pure elements left over, the same cells would give 0.75 J/m², or less if those elements reacted in turn"]}, "run_times": ["structure search with the learned potential PET-MAD, 2 runs (109 to 134 atoms): 439 to 781 s each on 16 vCPUs (AMD EPYC, Intel Xeon).", "r²SCAN relaxation in our DFT code, 2 runs (109 to 134 atoms): 59 to 84 s each on 16 vCPUs (AMD EPYC).", "r²SCAN single point in our DFT code (134 atoms): 588 s on 16 vCPUs (AMD EPYC).", "r²SCAN single point in our DFT code (109 atoms): 97 s on 16 vCPUs (AMD EPYC)."]}